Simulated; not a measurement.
{"fragment": "Al(CH3CH(CH2)CH3)(EtCp)", "formula": "AlC11H18", "abbreviations": {"CH3CH(CH2)CH3": "isobutyl, C4H9", "EtCp": "ethylcyclopentadienyl, C7H9"}, "face": "RuAl(110)", "about": "Part of a network of reactions for the thermal atomic layer deposition of RuAl on itself. The slab was cut from the crystal at rev-vdW-DF2's lattice (a = 2.993 Å), and is 6.3 Å thick, with its lowest 50% of atoms held and Al and Ru outermost. In rev-vdW-DF2 its surface energy is 42% above that of the lowest face that was tried, (100), at chemical potentials midway between those of the film's equilibria with its two neighbouring solids. In rev-vdW-DF2's tests of this slab with Cl, CO and an adatom, a finer k-mesh than the energies' moved an energy of adsorption by up to 0.007 eV (0.4%), a wider cell (where the site was the same) by 0.01 eV (0.6%), and more held layers by 0.05 eV (2.7%), where the percentages are of those energies' mean size. The clean slab has no moment in rev-vdW-DF2, but r²SCAN+rVV10 has a magnetic state that is 1 meV an atom lower, which isn't used.", "method": "Plane-wave PAW DFT. rev-vdW-DF2 made the structures and vibrations, from starts that learned potentials proposed, and r²SCAN+rVV10, optB88-vdW and RPBE are single points on those structures. optB88-vdW is close kin to rev-vdW-DF2, so their agreement shows little, and RPBE has no dispersion, so it binds large fragments too weakly. A star marks what is adsorbed. Each fragment is alone in its cell on a clean face, where a film that grows is crowded and rough. Energies are electronic, with no zero-point energy unless they say so. The slab is Al56Ru56, with its lowest 56 atoms held, in a cell of 1.77 nm² by 25 Å, with a dipole correction. Its k-mesh is 2×2 shifted for structures and 3×3 shifted for energies, which are extrapolated from a Gaussian smearing of 0.2 eV. Each energy had a search for lower electronic states. rev-vdW-DF2's also tested for a magnet, and the other methods have spin only where it found one. Free molecules and solids were relaxed in rev-vdW-DF2 too, in cells and meshes of their own, and each method has one cutoff for them and the slab. Atoms count as bonded within 1.22 times the sum of their covalent radii plus 0.1 Å, and hollows of different stacking aren't told apart. Wavenumbers are with the slab held still, so by the reduced mass the stretch of a bond to one of its atoms is too low, by up to about half where that atom is much the lighter.", "search": "The learned potential PET-MAD relaxed 112 starts, which were made by docking it at random sites. It then tried 96 changes to the lowest. Another learned potential relaxed 144 more starts. DFT relaxed 5 of the proposed structures.", "known_errors": ["Against 9 binding energies of H, O and small molecules on Ru, Rh and Ir, derived from measurements, the mean absolute error was 0.33 eV (29% of the mean size) in rev-vdW-DF2, 0.49 (43%) in r²SCAN+rVV10, 0.33 (29%) in optB88-vdW and 0.29 (25%) in RPBE. In rev-vdW-DF2, all of them were too strong. RPBE's error is mostly that of NH₃ and two alkanes, which it binds too weakly or not at all. In rev-vdW-DF2, 7 differences between them of over 0.2 eV (0.61 on average) were 25% off, and 100% had the right sign. So rev-vdW-DF2 missed our pass mark (0.2 eV and 25%, with differences under 50% off and 85% right in sign). Trends between faces are barely tested. No measured case had a halogen, a precursor or a large ligand, or was on Mo or a compound.", "In all 26 whole reactions that were checked against tabulated enthalpies (of metal halides, carbonyls and RuO₄), all four methods put the way from the gaseous precursor to the film too far uphill, by a mean 1.6 to 1.9 eV a molecule (47% to 57% of the mean size). Their spread doesn't show this error, and how it's shared among the steps is unknown.", "A random 75 early fragments were searched again, about three times as hard and from another seed. In rev-vdW-DF2 that found a state over 0.1 eV lower (3% of a mean formation energy) in 6 of them, by at most 0.8 eV. The larger ones among them had had about 50 to 65 starts on PET-MAD, where later ones have 112."], "first_starts_that_became_something_else_on_PET-MAD": {"Al(CH3CH(CH2)CH3)* + (EtCp)*": 6, "Al(cyclo[C(CH2CH3)CCHCHCH])(CH3CH(CH2)CH3)* + H*": 2}, "formation_energy_eV": {"reaction": "Al(solid) + 11 CH4(g) → Al(CH3CH(CH2)CH3)(EtCp)* + 13 H2(g)", "rev-vdW-DF2": 6.41, "r²SCAN+rVV10": 7.42, "optB88-vdW": 6.38, "RPBE": 10.23, "range": "3.85 eV, 51% of their mean size (1.04 eV without RPBE)", "signs": "agree"}, "in_rev-vdW-DF2": {"bonded": "Al to 2 Al and 2 Ru; C to 1 Ru (×4); C to 1 Al", "bonds_to_the_slab_Å": {"Al1–Ru(s)": [2.52, 2.53], "Al1–Al(s)": [2.6, 3.0], "C22–Ru(s)": [2.3], "C23–Al(s)": [2.27], "C25–Ru(s)": [2.27], "C27–Ru(s)": [2.23], "C29–Ru(s)": [2.23]}, "own_bonds_Å": {"Al1–C2": 2.0, "C2–C5": 1.53, "C5–C7": 1.53, "C5–C11": 1.53, "C15–C19": 1.52, "C19–C22": 1.52, "Al1–C23": 2.23, "C22–C23": 1.53, "C23–C25": 1.52, "C25–C27": 1.43, "C22–C29": 1.44, "C27–C29": 1.48}, "bader_charge_e": 0.05, "bader_charges_e": {"Al1": 1.9, "C2": -0.65, "C5": 0.08, "C7": 0.03, "C11": 0.02, "C15": 0.03, "C19": 0.05, "C22": -0.13, "C23": -0.7, "C25": -0.16, "C27": -0.14, "C29": -0.14}, "work_function_eV": {"clean": 4.91, "with_it": 4.41}, "d_band_centre_of_the_bonded_atoms_when_clean_eV": -0.83, "largest_move_of_a_slab_atom_Å": 0.15, "wavenumbers_cm-1": "24 36 64 83 88 106 112 145 157 172 193 204 217 231 240 254 277 287 325 348 365 381 427 429 504 550 594 615 631 723 742 778 791 804 823 876 893 923 936 938 949 952 969 995 1004 1033 1034 1040 1080 1123 1146 1156 1173 1177 1234 1266 1289 1300 1306 1315 1325 1342 1360 1361 1373 1383 1419 1424 1428 1432 1443 1450 2671 2740 2830 2859 2876 2888 2912 2925 2934 2975 2977 2978 2985 2997 3021 3056 3063 3076", "poses_and_their_eV_above_it_on_the_structures_mesh": [["Al to 2 Al and 2 Ru; C to 1 Ru (×4); C to 1 Al", 0.0], ["Al to 2 Al and 2 Ru; C to 1 Ru (×4); C to 1 Al", 0.08]], "structure_Å": "Al1 0.00 0.00 1.87; C2 -0.77 0.63 3.60; H3 0.01 0.61 4.39; H4 -1.51 -0.15 3.87; C5 -1.44 2.01 3.55; H6 -1.91 2.15 2.55; C7 -2.57 2.15 4.57; H8 -3.34 1.39 4.41; H9 -3.05 3.14 4.50; H10 -2.18 2.03 5.60; C11 -0.40 3.13 3.71; H12 0.02 3.11 4.73; H13 -0.85 4.12 3.54; H14 0.43 3.01 3.01; C15 -0.86 -5.08 3.08; H16 -0.04 -5.75 3.36; H17 -1.25 -5.43 2.09; H18 -1.69 -5.22 3.79; C19 -0.44 -3.62 3.03; H20 -0.22 -3.29 4.07; H21 -1.29 -2.99 2.71; C22 0.79 -3.26 2.21; C23 1.24 -1.80 2.31; H24 1.01 -1.43 3.33; C25 2.75 -1.85 2.15; H26 3.35 -1.06 2.61; C27 3.18 -3.21 2.16; H28 4.11 -3.55 2.62; C29 1.97 -4.08 2.17; H30 2.02 -5.07 2.61; Al(s) 1.10 -1.52 0.07; Al(s) -1.34 1.91 -0.02; Ru(s) 1.15 1.16 -0.04; Ru(s) -1.47 -0.68 -0.07; Ru(s) 1.12 -4.14 0.11; Ru(s) 3.56 -2.43 0.11"}, "doubts": ["Some of these results are doubtful; see the notes after them."], "notes_on_the_results": {"doubts": ["It has a ring that lies on the slab, and holds its Al by only one carbon, so it's well on the way to splitting.", "In DFT 2 of its 5 starts didn't stay whole, and the lowest of those became Al(CH3CH(CH2)CH3)* + (EtCp)*, so this minimum may be a high and short-lived one, whose energy is no guide to how strongly the face binds it."]}, "run_times": ["a search for a fragment's poses with the learned potential PET-MAD (142 atoms): 1,576 s on 16 vCPUs (AMD EPYC).", "relaxations with a learned potential, and not DFT (142 atoms): 41 s on one shared H100.", "rev-vdW-DF2 relaxation of a slab, 6 runs (112 to 142 atoms): 59 to 1,267 s each on 16 vCPUs (AMD EPYC, Intel Xeon).", "rev-vdW-DF2 single point on a slab, with a search for lower electronic states, 3 runs (112 to 142 atoms): 43 to 1,091 s each on 16 vCPUs (AMD EPYC, Intel Xeon).", "r²SCAN+rVV10 single point on a slab, with a search for lower electronic states, 2 runs (112 to 142 atoms): 177 to 596 s each on 16 vCPUs (AMD EPYC, Intel Xeon).", "optB88-vdW single point on a slab, with a search for lower electronic states, 2 runs (112 to 142 atoms): 94 to 302 s each on 16 vCPUs (AMD EPYC, Intel Xeon).", "RPBE single point on a slab, with a search for lower electronic states, 2 runs (112 to 142 atoms): 69 to 173 s each on 16 vCPUs (AMD EPYC, Intel Xeon).", "rev-vdW-DF2 force constants of an adsorbate by finite differences in the DFT code, 5 runs (142 atoms): 951 to 2,008 s each on 16 vCPUs (AMD EPYC, Intel Xeon)."]}